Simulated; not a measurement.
{"material": "amorphous Zr₆₇Ta₁₅Si₁₀Cu₈", "family": "amorphous metals", "design": {"base": "Zr", "second": "Cu", "second_percent": 8, "third": "Si", "third_percent": 10, "fourth": "Ta", "fourth_percent": 15}, "nominal_atomic_percent": {"Cu": 8.0, "Si": 10.0, "Ta": 15.0, "Zr": 67.0}, "method": "One cell of this glass, which learned potentials quenched from the melt and DFT then relaxed. One cell's values scatter about the glass's. So fast a quench leaves more disorder than a real glass has, and the composition may really crystallise or unmix. VASP then calculated the cells in r²SCAN at one k-point, without spin. A cell counts as relaxed if no force is over 0.15 eV/Å. For the moduli, our DFT code relaxed the atoms of this cell further, to a tolerance of 0.01 eV/Å, in r²SCAN at one k-point, at VASP's volume and with spin treated as in VASP. Atoms moved by up to 0.37 Å, so the moduli are of a slightly different structure from the other values'. Our DFT code then relaxed the atoms again under each of six strains, at ±1%. A cell gives no moduli if an atom then moves by over 0.15 Å. One k-point is coarse for a metal, so a finer mesh could move the moduli either way. The moduli are Voigt's averages, an upper bound. Neighbours are counted within the mean of their solid-angle shells, and their means are over the atoms. The mean bond length averages each kind of bond's median. The formation energy is from the elements' crystals and molecules, whose runs had their own cutoff and k-meshes, with no correction.", "check_against_measurements": {"summary": "Against measurements on amorphous metals, this method's mean error, and its root-mean-square error in a change, were: density 3% high and 9% (31 cases); Young's modulus 9% low and 17% (58 cases, and 2 with no value). Over amorphous materials of all sorts, they were 1% high and 2% for 50 bond lengths, and 1% high and 13% for 53 coordination numbers. No formation energy or thermal conductivity was compared. Magnetisations were compared almost only for alloys rich in Fe, Co and Ni. The spins start parallel, so a dilute alloy can keep a moment here and really be no ferromagnet, as Co₄₅Y₅₅ did, with 0.12 T. Moduli for which DFT relaxed the atoms under strain, as here, weren't compared with measurements. In those that were, a learned potential proposed how the atoms shift, which relaxes them less fully, and so gives stiffer values. So this record's method is probably further below measured moduli, on average, than that comparison shows.", "properties": {"density": {"bar": "missed, with an error in a change of 9%, against a bar of 5.5% and 80% for predicting no change", "least_change_taken_as_resolved": "10%"}, "Young's modulus": {"bar": "unchecked", "least_change_taken_as_resolved": "22%"}}}, "atoms_in_the_cell": {"Cu": 8, "Si": 10, "Ta": 14, "Zr": 65}, "density_g_per_cm3": 7.655, "youngs_modulus_gpa": 79.423, "mean_coordination": 12.103, "mean_bond_length_angstrom": 3.082, "formation_energy_ev_per_atom": -0.091, "bulk_modulus_gpa": 106.347, "shear_modulus_gpa": 28.87, "failures": [], "structure_from_the_learned_potential": {"cubic_cell_side_angstrom": 12.629, "positions_angstrom": {"Cu": [[10.014, 12.089, 1.712], [10.75, 2.066, 5.712], [10.885, 12.568, 6.88], [8.632, 10.034, 0.523], [4.849, 11.754, 1.499], [9.021, 3.632, 5.03], [0.93, 11.13, 3.578], [11.425, 8.183, 12.109]], "Si": [[8.37, 3.974, 12.179], [1.955, 1.893, 0.091], [12.487, 4.965, 8.625], [2.654, 7.456, 5.776], [3.619, 0.846, 8.685], [5.451, 8.736, 9.965], [12.366, 10.453, 11.467], [10.253, 1.028, 9.94], [2.578, 6.951, 1.972], [3.316, 5.333, 10.542]], "Ta": [[1.952, 2.746, 2.674], [6.345, 0.443, 8.479], [2.981, 8.03, 9.966], [4.342, 2.793, 4.122], [4.323, 10.851, 8.679], [2.1, 9.225, 7.68], [5.55, 10.512, 4.003], [3.244, 10.152, 5.39], [8.824, 11.801, 8.673], [10.487, 4.372, 7.074], [7.093, 2.989, 1.658], [10.108, 6.005, 12.093], [7.65, 8.383, 8.589], [0.431, 4.062, 6.258]], "Zr": [[9.735, 9.398, 6.853], [11.883, 3.656, 3.618], [6.555, 2.892, 6.117], [12.228, 1.972, 8.105], [2.943, 2.775, 6.728], [7.265, 0.028, 0.848], [10.789, 8.884, 4.138], [11.848, 10.111, 1.535], [10.138, 6.1, 4.589], [12.446, 0.853, 2.006], [1.985, 11.324, 10.115], [4.453, 7.148, 12.422], [3.288, 9.715, 2.195], [10.186, 6.631, 9.053], [7.896, 4.801, 9.69], [4.697, 0.254, 6.113], [5.494, 4.053, 11.815], [2.402, 5.84, 7.997], [6.664, 10.56, 6.858], [12.52, 0.802, 11.325], [9.415, 7.774, 1.782], [0.096, 8.422, 9.403], [4.415, 1.834, 1.322], [4.917, 8.185, 7.144], [9.853, 9.379, 10.197], [2.412, 4.664, 0.426], [7.82, 5.874, 6.805], [1.9, 11.773, 0.518], [9.921, 1.843, 0.251], [5.471, 6.191, 9.139], [8.335, 0.096, 5.892], [7.583, 8.186, 4.67], [4.507, 0.609, 11.186], [10.696, 3.672, 10.317], [5.119, 3.162, 8.935], [1.949, 2.987, 10.034], [1.777, 12.248, 7.154], [6.332, 0.841, 3.591], [2.057, 5.284, 4.194], [12.386, 3.617, 0.331], [3.114, 0.005, 3.583], [6.925, 10.943, 10.638], [1.13, 8.435, 3.747], [7.619, 1.624, 10.812], [6.364, 9.11, 1.633], [11.776, 11.42, 8.983], [4.229, 10.209, 11.916], [1.546, 8.582, 12.494], [12.46, 6.921, 6.441], [0.557, 5.972, 11.05], [9.698, 4.484, 1.964], [9.837, 11.743, 11.722], [7.119, 5.123, 3.928], [11.108, 11.939, 4.363], [0.747, 1.424, 4.975], [8.426, 10.796, 3.365], [7.182, 6.001, 1.018], [12.607, 10.116, 6.181], [4.603, 7.626, 3.832], [8.861, 2.228, 7.959], [12.319, 6.441, 1.774], [4.719, 5.298, 5.928], [4.63, 4.878, 2.194], [9.265, 1.591, 3.307], [7.619, 7.815, 11.476]]}}, "structure_relaxed_by_dft": {"cubic_cell_side_angstrom": 12.614, "positions_angstrom": {"Cu": [[9.988, 12.123, 1.813], [10.725, 2.037, 5.745], [10.82, 12.481, 6.879], [8.668, 10.002, 0.614], [4.852, 11.694, 1.508], [9.128, 3.783, 5.046], [0.936, 11.122, 3.558], [11.468, 8.129, 12.11]], "Si": [[8.332, 3.963, 12.174], [2.001, 1.833, 0.029], [12.522, 4.855, 8.677], [2.558, 7.529, 5.718], [3.575, 0.843, 8.714], [5.468, 8.708, 9.943], [12.359, 10.481, 11.453], [10.199, 0.956, 9.906], [2.564, 6.908, 1.922], [3.371, 5.331, 10.468]], "Ta": [[1.892, 2.818, 2.647], [6.296, 0.397, 8.514], [2.985, 8.068, 9.926], [4.274, 2.81, 4.068], [4.307, 10.816, 8.663], [2.118, 9.332, 7.68], [5.464, 10.498, 3.999], [3.146, 10.196, 5.34], [8.774, 11.704, 8.677], [10.488, 4.387, 7.137], [7.085, 3.03, 1.742], [10.15, 5.967, 12.033], [7.679, 8.394, 8.637], [0.525, 3.913, 6.303]], "Zr": [[9.72, 9.363, 6.827], [11.809, 3.612, 3.692], [6.558, 2.904, 6.036], [12.155, 1.891, 8.131], [3.092, 2.724, 6.709], [7.198, 0.107, 0.873], [10.585, 9.13, 3.955], [11.822, 10.199, 1.463], [10.257, 6.32, 4.684], [12.455, 0.93, 1.966], [1.995, 11.406, 10.131], [4.451, 7.163, 12.427], [3.263, 9.654, 2.137], [10.222, 6.659, 8.972], [7.94, 4.793, 9.645], [4.638, 0.138, 6.147], [5.526, 4.095, 11.817], [2.426, 5.898, 7.982], [6.626, 10.438, 6.869], [12.426, 0.756, 11.4], [9.472, 7.671, 1.784], [0.113, 8.42, 9.421], [4.403, 1.874, 1.312], [4.869, 8.124, 7.098], [9.861, 9.334, 10.261], [2.488, 4.592, 0.352], [7.781, 5.899, 6.801], [1.959, 11.758, 0.548], [9.905, 1.881, 0.378], [5.48, 6.174, 9.017], [8.261, 12.558, 5.897], [7.579, 8.225, 4.67], [4.487, 0.655, 11.198], [10.606, 3.585, 10.305], [5.137, 3.187, 8.929], [1.942, 2.988, 9.976], [1.682, 12.286, 7.149], [6.27, 0.818, 3.636], [2.006, 5.304, 4.153], [12.447, 3.589, 0.16], [3.154, 0.014, 3.529], [6.942, 10.944, 10.687], [1.024, 8.387, 3.617], [7.596, 1.586, 10.809], [6.348, 9.04, 1.604], [11.767, 11.338, 8.955], [4.237, 10.192, 11.861], [1.538, 8.582, 12.498], [12.544, 6.748, 6.494], [0.652, 5.984, 10.994], [9.754, 4.478, 1.944], [9.743, 11.771, 11.795], [7.225, 5.161, 3.924], [11.139, 12.013, 4.332], [0.829, 1.376, 4.921], [8.261, 10.889, 3.318], [7.195, 6.037, 1.06], [12.558, 9.959, 6.131], [4.591, 7.616, 3.802], [8.853, 2.194, 7.896], [12.305, 6.303, 1.795], [4.7, 5.294, 5.866], [4.65, 4.921, 2.19], [9.122, 1.631, 3.464], [7.669, 7.811, 11.498]]}}, "run_times": ["tight r²SCAN relaxation in our DFT code, 6 runs (97 to 103 atoms): 54 to 157 s each on 16 vCPUs (AMD EPYC, Intel Xeon).", "r²SCAN relaxations in our DFT code at a strain of each sign, 28 runs (97 to 103 atoms): 82 to 263 s each on 16 vCPUs (AMD EPYC, Intel Xeon)."]}